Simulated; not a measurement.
{"formula": "La4MgIn3", "space_group": "I4/mmm", "property": "optical response and colour of a metal", "method": {"name": "r²SCAN", "program": "dft", "known_error": "In our tests on 21 metals, its reflectance near 633 nm missed the measured one by 4 percentage points in the median, but by 19 to 28 in copper, TiN and AuAl₂, and in an earlier test by 38 in VN."}, "notes": ["The spectrum is that of independent particles, without local fields or spin–orbit coupling. The free electrons' damping isn't calculated, but taken as 0.1 eV. The transitions between bands are smeared by 0.1 eV, and their lifetimes, which would smooth peaks and dips, are left out.", "A reflectance is a flat surface's at normal incidence, and the colour is that of its mirror reflection in daylight. They and ε are means over polarisations. The film is free-standing and has that mean ε, and the sunlight is AM1.5G. The sphere is far smaller than the wavelength, and a value for a range is a mean over photon energy. The dip is the lowest clear local minimum from 390 to 750 nm, and its place is only rough.", "r²SCAN misplaces the f levels of La, so the transitions from or to them are unreliable.", "The lowest plasmon is taken as the first energy at which ε₁ rises through zero with an ε₂ under 2, or under 5 if that zero is sharp. The strongest peak of energy loss can lie far higher. Over 8 eV ε₁ often grazes zero, so the plasmon can be many eV wide, and another zero could have counted. Its energy hasn't been tested against measurement."], "structure": {"cell": {"a": 5.575, "c": 16.029}, "sites": [["La", "8g", 0, 0.5, 0.1256], ["Mg", "2a", 0, 0, 0], ["In", "2b", 0, 0, 0.5], ["In", "4e", 0, 0, 0.247]], "relaxed_in": "r²SCAN", "starting_structure": "a calculated one from the Alexandria database"}, "values": {"unscreened_plasma_energy_of_free_electrons_eV": 2.42, "polarisation_of_plasmon_and_onset": "none, as they are those of the mean ε", "lowest_plasmon_eV": 11.29, "interband_onset_eV": null, "reflectance_percent": {"450 nm": 58, "550 nm": 59, "633 nm": 55, "650 nm": 55}, "permittivity_at_633_nm": {"ε1": -0.66, "ε2": 21}, "dip_in_reflectance": {"wavelength_nm": 620, "reflectance_percent": 55}, "interband_ε2": {"0.5 eV": 23, "0.75 eV": 33, "1 eV": 45, "1.25 eV": 40, "1.5 eV": 28, "2 eV": 21, "3 eV": 11, "5 eV": 5.3}, "plasmonic_quality_−ε1/ε2_at_633_nm": 0.03, "colour_CIELAB": {"L*": 81, "a*": -3, "b*": 0, "C*": 3}, "sunlight_absorbed_by_an_opaque_piece_percent": 41, "daylight_through_a_10_nm_film_percent": 21, "width_of_hyperbolic_range_eV": 0.0, "absorption_of_a_small_sphere_in_water_um2_per_um3": {"400 to 700 nm": 17, "700 to 1350 nm": 4.6}, "mean_interband_ε2_from_800_to_2500_nm": 35}, "ground_state": {"method": "r²SCAN", "program": "dft", "energy_above_hull_meV_per_atom": 36, "magnetic_order": "none"}, "notes_on_the_results": {"notes": ["The mean ε₁ first rises through zero at 0.47 eV, but with an ε₂ of 30 that is too damped to count as a plasmon. The lowest zero that is sharp, or has little loss, is the plasmon at 11.29 eV.", "Up to 8 eV, the mean ε₂ of the transitions between bands has local peaks of 46 at 1.0 eV and 6.5 at 5.8 eV. It is already over 1 at 0.3 eV, the lowest energy that is looked at, so no onset is given. A clear window, in which it stays under 1 just above the plasmon, is looked for only where the plasmon lies under 5 eV.", "Between 0.5 and 5 eV, a small sphere of it in water absorbs with its most prominent peak at 4.00 eV, where its cross-section for each volume is 79 μm² per μm³ and ε is −2.3 + 5.1i for the polarisation that absorbs most. The sphere's plasmon needs ε₁ near −3.5 and a small ε₂.", "From 0.45 eV to 0.52 eV, ε₁ is negative for one polarisation and positive for another. But to count as hyperbolic it has to be larger in size than ε₂ in both, and no such range is 0.05 eV wide. Within that stretch it comes nearest at 0.48 eV, where ε is 7.6 + 26i across c and −7.9 + 35i along c."]}, "run_times": {"this_property": ["r²SCAN single point with independent-particle optics (8 atoms, 243 k-points, 164 bands, k·p interpolation between the k-points): 96 s on 4 vCPUs (AMD EPYC)."]}}